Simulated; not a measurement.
{"formula": "AgBIF4", "space_group": "C2/m", "property": "orbital make-up of the electronic states", "method": {"name": "r²SCAN+rVV10, with Löwdin's projections of the states", "program": "our DFT code", "known_error": "In our tests on 61 crystals, our DFT code and VASP agreed within 0.05 eV on a centre and 1 point on a share nine times in ten, but another choice of orbitals often changes a share by 10 to 60% of itself, and typically moves a centre by 0.1 eV, or by 0.3 for an early metal's d and 0.7 for a metal's p."}, "notes": ["Our DFT code projects the states on free atoms' orbitals, made orthogonal by Löwdin's method, and our own script averages over energy, so counts and shares are approximate.", "A shell's centre is the mean energy of the middle 80% of its filled states, over all its element's atoms, and its marks are the means around their 10% and 90% points. Its count includes its share of the bonds, so a formally empty shell has one too.", "What a shell has below the lowest energy that is counted, as in the 2s bands of N, O and F, is left out, so its count can be short.", "Energies are from the valence-band top, and states are counted down to −12 eV. A shell may have gaps between its marks, so its centre is a mean and needn't be a level. Weight in a distant band can pull a mark far out, and the centre too.", "The shares of the highest filled and the lowest empty state are means over any states that are degenerate with them. Those within 0.3 eV can differ, since a flatter band nearby can outweigh that state.", "The rest of the states lies in shells that aren't named, such as most elements' outer s, or in no orbital, as between the atoms. Most metals' empty p shells aren't projected on, so their neighbours' counts and shares take in part of that weight.", "These states are calculated without spin–orbit coupling, which would split I 5p.", "The remaining notes are on the crystal's structure and ground state.", "With spin–orbit coupling a gap in r²SCAN+rVV10 is usually too narrow, so it needn't be nearer the real one than the gap without."], "caution": "The crystal's structure or ground state is in some doubt; see the notes after the results.", "structure": {"cell": {"a": 10.348, "b": 7.334, "c": 6.049, "beta": 98.06}, "sites": [["Ag", "4i", 0.2203, 0, 0.1546], ["B", "4i", 0.3782, 0, 0.7553], ["I", "4i", 0.0353, 0, 0.7353], ["F", "4i", 0.3084, 0, 0.5388], ["F", "4i", 0.51, 0, 0.751], ["F", "8j", 0.1614, 0.3456, 0.1288]], "relaxed_in": "r²SCAN+rVV10", "starting_structure": "a calculated one from the Alexandria database"}, "values": {"filled_shells": {"Ag 4d": {"electrons_per_atom": 9.8, "centre_eV": -2.09, "lower_mark_eV": -3.7, "upper_mark_eV": -1.2}, "B 2p": {"electrons_per_atom": 0.8, "centre_eV": -6.97, "lower_mark_eV": -7.3, "upper_mark_eV": -5.2}, "I 5p": {"electrons_per_atom": 4.9, "centre_eV": -2.13, "lower_mark_eV": -4.8, "upper_mark_eV": -0.4}, "F 2p": {"electrons_per_atom": 5.6, "centre_eV": -4.74, "lower_mark_eV": -7.6, "upper_mark_eV": -2.8}}, "shares_within_0.3_eV_of_the_valence_band_top_percent": {"I 5p": 68, "Ag 4d": 26, "F 2p": 4, "the rest": 2}, "shares_within_0.3_eV_of_the_conduction_band_bottom_percent": {"I 5p": 71, "Ag 4d": 20, "F 2p": 3, "the rest": 6}, "shares_of_the_highest_filled_state_percent": {"I 5p": 63, "Ag 4d": 32, "F 2p": 4, "the rest": 1}, "shares_of_the_lowest_empty_state_percent": {"I 5p": 67, "Ag 4d": 23, "F 2p": 3, "the rest": 7}}, "ground_state": {"method": "r²SCAN+rVV10", "program": "our DFT code", "energy_above_hull_meV_per_atom": 38, "magnetic_order": "none"}, "notes_on_the_results": {"notes": ["The remaining notes are on the crystal's structure and ground state.", "In r²SCAN+rVV10, a gap as narrow as this crystal's is often half the real one, or less."]}, "run_times": {"this_property": ["Our DFT code, r²SCAN+rVV10 single point with density of states (14 atoms, 5×5×5 k-mesh, 10×10×10 k-mesh for the density of states): 53 s on 16 vCPUs (Intel Xeon)."]}}